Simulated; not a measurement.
{"series": "The ions of RuH2X, in the gas", "what_changes": "the ligand X", "about": "These values are gathered from the members' own records, and the series may have further members that aren't given here. A pair of members is compared in the methods that have both. The methods disagree on it if two put it in opposite orders, each by more than any stated margin, and it's otherwise too close to tell if one is within that margin. Signs are counted likewise. A percentage is null where the mean size is within the margin. Agreement between methods doesn't show that they're right.", "quantities": [{"quantity": "the vertical ionisation energy, in eV", "methods_and_checks": ["Single points in PySCF, in a triple-zeta basis with diffuse functions (quadruple zeta for CCSD(T)), on ωB97X-D3(BJ) structures, with a shared spin–orbit shift and, unless the value is vertical, zero-point energy. A member may never have been made. The check that follows covers only the members that are marked as within it. On 24 measured vertical ionisation energies of transition metals' compounds (d⁰ and d¹⁰ halides and oxides, metallocenes and two carbonyls), ωB97M-V is off by a mean of 0.22 eV (2.3%), which passes the limit of 5% that was set beforehand, as do its trends."], "members": [{"member": "RuH3 (X = H)", "ωB97M-V": 8.92, "PBE0-D3(BJ)": 8.84, "r²SCAN-D4": 8.85, "B2GP-PLYP-D3(BJ)": 8.89, "CCSD(T)": 8.86}, {"member": "RuH2F (X = F)", "note": "The methods disagree on the spin of RuH2F: in CCSD(T) the quartet, at the anion's structure, is 0.06 eV below the relaxed doublet that is given, in electronic energy. One start of RuH2F rearranged or fell apart, and ended 0.3 eV lower in the search's def2-SVP. The values are for the intact form.", "ωB97M-V": 9.43, "PBE0-D3(BJ)": 9.28, "r²SCAN-D4": 9.14, "B2GP-PLYP-D3(BJ)": 9.31, "CCSD(T)": 9.28}, {"member": "RuH2Cl (X = Cl)", "note": "One start of RuH2Cl rearranged or fell apart, and ended 0.3 eV lower in the search's def2-SVP. The values are for the intact form.", "ωB97M-V": 8.86, "PBE0-D3(BJ)": 8.7, "r²SCAN-D4": 8.59, "B2GP-PLYP-D3(BJ)": 8.75, "CCSD(T)": 8.74}], "agreement": {"margin": 0.05, "all methods": {"on_each_member's_sign": {"agree": 3, "disagree": 0}, "on_each_pair's_order": {"agree": 3, "disagree": 0}}, "PBE0-D3(BJ) against ωB97M-V": {"on_each_member's_sign": {"agree": 3, "disagree": 0}, "on_each_pair's_order": {"agree": 3, "disagree": 0}, "mean_difference": -0.13, "mean_absolute_difference_as_percent_of_the_mean_size": 1.4, "mean_absolute_difference_in_changes_between_members_as_percent_of_their_mean_size": 14.0}, "r²SCAN-D4 against ωB97M-V": {"on_each_member's_sign": {"agree": 3, "disagree": 0}, "on_each_pair's_order": {"agree": 3, "disagree": 0}, "mean_difference": -0.21, "mean_absolute_difference_as_percent_of_the_mean_size": 2.3, "mean_absolute_difference_in_changes_between_members_as_percent_of_their_mean_size": 38.6}, "B2GP-PLYP-D3(BJ) against ωB97M-V": {"on_each_member's_sign": {"agree": 3, "disagree": 0}, "on_each_pair's_order": {"agree": 3, "disagree": 0}, "mean_difference": -0.0867, "mean_absolute_difference_as_percent_of_the_mean_size": 1.0, "mean_absolute_difference_in_changes_between_members_as_percent_of_their_mean_size": 15.8}, "CCSD(T) against ωB97M-V": {"on_each_member's_sign": {"agree": 3, "disagree": 0}, "on_each_pair's_order": {"agree": 3, "disagree": 0}, "mean_difference": -0.11, "mean_absolute_difference_as_percent_of_the_mean_size": 1.2, "mean_absolute_difference_in_changes_between_members_as_percent_of_their_mean_size": 15.8}}}, {"quantity": "the adiabatic ionisation energy, in eV", "methods_and_checks": ["Single points in PySCF, in a triple-zeta basis with diffuse functions (quadruple zeta for CCSD(T)), on ωB97X-D3(BJ) structures, with a shared spin–orbit shift and, unless the value is vertical, zero-point energy. A member may never have been made. Each ion has the lowest form that any start reached. Other isomers weren't searched for, and may lie lower. The check that follows covers only the members that are marked as within it. On 23 measured adiabatic ionisation energies of transition metals' compounds (small oxides, carbonyls, Cp compounds and three monofluorides), ωB97M-V is off by a mean of 0.22 eV (2.9%), which passes the limit of 5% that was set beforehand, as do its trends."], "members": [{"member": "RuH3 (X = H)", "note": "RuH3⁺ has 1 new H–H contact at a bonding distance (0.88 Å). So this value isn't comparable with an intact ion's.", "ωB97M-V": 7.67, "PBE0-D3(BJ)": 7.73, "r²SCAN-D4": 7.98, "B2GP-PLYP-D3(BJ)": 7.74, "CCSD(T)": 7.8}, {"member": "RuH2F (X = F)", "note": "The methods disagree on the spin of RuH2F: in CCSD(T) the quartet, at the anion's structure, is 0.06 eV below the relaxed doublet that is given, in electronic energy. RuH2F⁺ has 1 new H–H contact at a bonding distance (0.77 Å). So this value isn't comparable with an intact ion's. One start of RuH2F rearranged or fell apart, and ended 0.3 eV lower in the search's def2-SVP. The values are for the intact form.", "ωB97M-V": 8.35, "PBE0-D3(BJ)": 8.28, "r²SCAN-D4": 8.45, "B2GP-PLYP-D3(BJ)": 8.18, "CCSD(T)": 8.24}, {"member": "RuH2Cl (X = Cl)", "note": "RuH2Cl⁺ has 1 new H–H contact at a bonding distance (0.78 Å). So this value isn't comparable with an intact ion's. One start of RuH2Cl rearranged or fell apart, and ended 0.3 eV lower in the search's def2-SVP. The values are for the intact form. The triplet of RuH2Cl⁺ lies too close to its quintet to be sure of its spin.", "ωB97M-V": 8.24, "PBE0-D3(BJ)": 8.14, "r²SCAN-D4": 8.28, "B2GP-PLYP-D3(BJ)": 8.16, "CCSD(T)": 8.19}], "agreement": {"margin": 0.05, "all methods": {"on_each_member's_sign": {"agree": 3, "disagree": 0}, "on_each_pair's_order": {"agree": 2, "disagree": 0, "too_close_to_tell": 1}}, "PBE0-D3(BJ) against ωB97M-V": {"on_each_member's_sign": {"agree": 3, "disagree": 0}, "on_each_pair's_order": {"agree": 3, "disagree": 0}, "mean_difference": -0.0367, "mean_absolute_difference_as_percent_of_the_mean_size": 0.9, "mean_absolute_difference_in_changes_between_members_as_percent_of_their_mean_size": 23.5}, "r²SCAN-D4 against ωB97M-V": {"on_each_member's_sign": {"agree": 3, "disagree": 0}, "on_each_pair's_order": {"agree": 3, "disagree": 0}, "mean_difference": 0.15, "mean_absolute_difference_as_percent_of_the_mean_size": 1.9, "mean_absolute_difference_in_changes_between_members_as_percent_of_their_mean_size": 39.7}, "B2GP-PLYP-D3(BJ) against ωB97M-V": {"on_each_member's_sign": {"agree": 3, "disagree": 0}, "on_each_pair's_order": {"agree": 2, "disagree": 0, "too_close_to_tell": 1}, "mean_difference": -0.06, "mean_absolute_difference_as_percent_of_the_mean_size": 1.3, "mean_absolute_difference_in_changes_between_members_as_percent_of_their_mean_size": 35.3}, "CCSD(T) against ωB97M-V": {"on_each_member's_sign": {"agree": 3, "disagree": 0}, "on_each_pair's_order": {"agree": 2, "disagree": 0, "too_close_to_tell": 1}, "mean_difference": -0.01, "mean_absolute_difference_as_percent_of_the_mean_size": 1.2, "mean_absolute_difference_in_changes_between_members_as_percent_of_their_mean_size": 35.3}}}, {"quantity": "the adiabatic electron affinity, in eV", "methods_and_checks": ["Single points in PySCF, in a triple-zeta basis with diffuse functions (quadruple zeta for CCSD(T)), on ωB97X-D3(BJ) structures, with a shared spin–orbit shift and, unless the value is vertical, zero-point energy. A member may never have been made. Each ion has the lowest form that any start reached. Other isomers weren't searched for, and may lie lower. The check that follows covers only the members that are marked as within it. On 36 measured adiabatic electron affinities of transition metals' compounds (mostly oxides and carbonyls, with only two halides), ωB97M-V is off by a mean of 0.20 eV (9.8%), which passes the limit of 12% that was set beforehand, as do its trends."], "members": [{"member": "RuH3 (X = H)", "note": "The triplet of RuH3⁻ lies too close to its singlet to be sure of its spin.", "ωB97M-V": 1.04, "PBE0-D3(BJ)": 0.93, "r²SCAN-D4": 1.0, "B2GP-PLYP-D3(BJ)": 1.0, "CCSD(T)": 1.1}, {"member": "RuH2F (X = F)", "note": "The methods disagree on the spin of RuH2F: in CCSD(T) the quartet, at the anion's structure, is 0.06 eV below the relaxed doublet that is given, in electronic energy. One start of RuH2F rearranged or fell apart, and ended 0.3 eV lower in the search's def2-SVP. The values are for the intact form.", "ωB97M-V": 2.07, "PBE0-D3(BJ)": 2.01, "r²SCAN-D4": 2.02, "B2GP-PLYP-D3(BJ)": 2.17, "CCSD(T)": 2.19}, {"member": "RuH2Cl (X = Cl)", "note": "One start of RuH2Cl rearranged or fell apart, and ended 0.3 eV lower in the search's def2-SVP. The values are for the intact form.", "ωB97M-V": 2.38, "PBE0-D3(BJ)": 2.28, "r²SCAN-D4": 2.28, "B2GP-PLYP-D3(BJ)": 2.35, "CCSD(T)": 2.4}], "agreement": {"margin": 0.05, "all methods": {"on_each_member's_sign": {"agree": 3, "disagree": 0}, "on_each_pair's_order": {"agree": 3, "disagree": 0}}, "PBE0-D3(BJ) against ωB97M-V": {"on_each_member's_sign": {"agree": 3, "disagree": 0}, "on_each_pair's_order": {"agree": 3, "disagree": 0}, "mean_difference": -0.09, "mean_absolute_difference_as_percent_of_the_mean_size": 4.9, "mean_absolute_difference_in_changes_between_members_as_percent_of_their_mean_size": 3.7}, "r²SCAN-D4 against ωB97M-V": {"on_each_member's_sign": {"agree": 3, "disagree": 0}, "on_each_pair's_order": {"agree": 3, "disagree": 0}, "mean_difference": -0.0633, "mean_absolute_difference_as_percent_of_the_mean_size": 3.5, "mean_absolute_difference_in_changes_between_members_as_percent_of_their_mean_size": 4.5}, "B2GP-PLYP-D3(BJ) against ωB97M-V": {"on_each_member's_sign": {"agree": 3, "disagree": 0}, "on_each_pair's_order": {"agree": 3, "disagree": 0}, "mean_difference": 0.01, "mean_absolute_difference_as_percent_of_the_mean_size": 3.1, "mean_absolute_difference_in_changes_between_members_as_percent_of_their_mean_size": 10.4}, "CCSD(T) against ωB97M-V": {"on_each_member's_sign": {"agree": 3, "disagree": 0}, "on_each_pair's_order": {"agree": 3, "disagree": 0}, "mean_difference": 0.0667, "mean_absolute_difference_as_percent_of_the_mean_size": 3.6, "mean_absolute_difference_in_changes_between_members_as_percent_of_their_mean_size": 7.5}}}, {"quantity": "the peak of the total cross section for ionisation by electrons, in Å²", "methods_and_checks": ["The binary-encounter-Bethe (BEB) model, on PySCF's Hartree–Fock orbitals with its threshold moved to DFT's ionisation energy, or on G₀W₀'s levels from ωB97X-D3(BJ). Both have core potentials beyond Ne. On 1 measured peak cross section of a transition metal's compound, BEB on Hartree–Fock's levels is off by 0.30 Å² (2.0%), but that is too few to judge."], "members": [{"member": "RuH3 (X = H)", "BEB on Hartree–Fock's levels": 7.29, "BEB on G₀W₀'s levels": 8.27}, {"member": "RuH2F (X = F)", "note": "The methods disagree on the spin of RuH2F: in CCSD(T) the quartet, at the anion's structure, is 0.06 eV below the relaxed doublet that is given, in electronic energy. One start of RuH2F rearranged or fell apart, and ended 0.3 eV lower in the search's def2-SVP. The values are for the intact form.", "BEB on Hartree–Fock's levels": 6.8, "BEB on G₀W₀'s levels": 8.31}, {"member": "RuH2Cl (X = Cl)", "note": "One start of RuH2Cl rearranged or fell apart, and ended 0.3 eV lower in the search's def2-SVP. The values are for the intact form.", "BEB on Hartree–Fock's levels": 9.49, "BEB on G₀W₀'s levels": 11.2}], "agreement": {"BEB on G₀W₀'s levels against BEB on Hartree–Fock's levels": {"on_each_member's_sign": {"agree": 3, "disagree": 0}, "on_each_pair's_order": {"agree": 2, "disagree": 1}, "mean_difference": 1.4, "mean_absolute_difference_as_percent_of_the_mean_size": 17.8, "mean_absolute_difference_in_changes_between_members_as_percent_of_their_mean_size": 27.1}}}, {"quantity": "the mean static electronic polarisability, in Å³", "methods_and_checks": ["ωB97M-V without its VV10 term, in PySCF, with all electrons in x2c-TZVPPall and diffuse functions. The polarisability is the electronic part alone, from the dipole in small static fields. The check that follows covers only the members that are marked as within it. On 16 measured polarisabilities (of hydrides, halides, three metallocenes and OsO4), ωB97M-V is off by a mean of 0.31 Å³ (3.6%), which passes the limit of 6% that was set beforehand, as do its trends."], "members": [{"member": "RuH3 (X = H)", "ωB97M-V": 6.18}, {"member": "RuH2F (X = F)", "note": "The methods disagree on the spin of RuH2F: in CCSD(T) the quartet, at the anion's structure, is 0.06 eV below the relaxed doublet that is given, in electronic energy. One start of RuH2F rearranged or fell apart, and ended 0.3 eV lower in the search's def2-SVP. The values are for the intact form.", "ωB97M-V": 5.75}, {"member": "RuH2Cl (X = Cl)", "note": "One start of RuH2Cl rearranged or fell apart, and ended 0.3 eV lower in the search's def2-SVP. The values are for the intact form.", "ωB97M-V": 8.03}]}]}